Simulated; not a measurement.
{"formula": "Ag2SbTe2Se", "space_group": "Cmc2_1", "property": "orbital make-up of the electronic states", "method": {"name": "r²SCAN+rVV10, with Löwdin's projections of the states", "program": "our DFT code", "known_error": "In our tests on 61 crystals, our DFT code and VASP agreed within 0.05 eV on a centre and 1 point on a share nine times in ten, but another choice of orbitals often changes a share by 10 to 60% of itself, and typically moves a centre by 0.1 eV, or by 0.3 for an early metal's d and 0.7 for a metal's p."}, "notes": ["Our DFT code projects the states on free atoms' orbitals, made orthogonal by Löwdin's method, and our own script averages over energy, so counts and shares are approximate.", "A shell's centre is the mean energy of the middle 80% of its filled states, over all its element's atoms, and its marks are the means around their 10% and 90% points. Its count includes its share of the bonds, so a formally empty shell has one too.", "Energies are from the Fermi level, and states are counted down to −12 eV, or −17 for Sb 5s, Sb 5p, Te 5s, Te 5p and Se 4p. A shell may have gaps between its marks, so its centre is a mean and needn't be a level. Weight in a distant band can pull a mark far out, and the centre too.", "Densities of states are of both spins, and are converged to about 5%, except beside narrow peaks and in dips. Those at the Fermi level are averaged over about 0.1 eV, so beside a steep edge they take in its tail.", "The rest of the states lies in shells that aren't named, such as most elements' outer s, or in no orbital, as between the atoms. Most metals' empty p shells aren't projected on, so their neighbours' counts and shares take in part of that weight.", "These states are calculated without spin–orbit coupling, which would split Sb 5p, Se 4p and Te 5p."], "caution": "The crystal's structure or ground state is in some doubt; see the notes after the results.", "structure": {"cell": {"a": 12.175, "b": 7.247, "c": 7.968}, "sites": [["Ag", "8b", 0.163, 0.2448, 0], ["Sb", "4a", 0, 0.2433, 0.5215], ["Te", "8b", 0.1691, 0.0964, 0.3161], ["Se", "4a", 0, 0.4376, 0.8851]], "relaxed_in": "r²SCAN+rVV10", "starting_structure": "a calculated one from the Alexandria database"}, "values": {"filled_shells": {"Ag 4d": {"electrons_per_atom": 9.8, "centre_eV": -3.92, "lower_mark_eV": -4.7, "upper_mark_eV": -2.4}, "Sb 5s": {"electrons_per_atom": 1.8, "centre_eV": -8.66, "lower_mark_eV": -12.8, "upper_mark_eV": -2.4}, "Sb 5p": {"electrons_per_atom": 2.7, "centre_eV": null, "lower_mark_eV": null, "upper_mark_eV": -1.0}, "Te 5s": {"electrons_per_atom": 1.9, "centre_eV": -11.03, "lower_mark_eV": -11.8, "upper_mark_eV": -6.5}, "Te 5p": {"electrons_per_atom": 4.4, "centre_eV": -2.44, "lower_mark_eV": -4.9, "upper_mark_eV": -0.3}, "Se 4p": {"electrons_per_atom": 4.6, "centre_eV": -2.56, "lower_mark_eV": -5.3, "upper_mark_eV": -0.5}}, "states_at_the_fermi_level_per_eV_per_atom": 0.6, "mean_states_per_eV_per_atom_in_ranges_from_the_fermi_level": {"−1.5 to 0 eV": 0.79, "−0.3 to 0 eV": 0.82, "0 to 0.3 eV": 0.47, "0 to 1.5 eV": 0.11}, "shares_at_the_fermi_level_percent": {"Te 5p": 59, "Se 4p": 18, "Ag 4d": 14, "Sb 5p": 3, "Sb 5s": 1, "the rest": 4}, "states_at_the_fermi_level_per_eV_per_atom_of_its_element": {"Ag 4d": 0.26, "Sb 5s": 0.053, "Sb 5p": 0.099, "Te 5s": 0.008, "Te 5p": 1.06, "Se 4p": 0.65}}, "ground_state": {"method": "r²SCAN+rVV10", "program": "our DFT code", "energy_above_hull_meV_per_atom": 115, "magnetic_order": "none"}, "notes_on_the_results": {"notes": ["Part of Sb 5p lies far down, among the s bands, which pull its lower mark down to −9.1 eV, and can pull its centre too, which comes out at −3.40 eV, so neither is given as a value.", "Within 1.5 eV of the Fermi level the density of states, per eV and atom and averaged over about 0.1 eV, is highest (0.94) at −0.85 eV. It stays above half of that from −1.93 to +0.18 eV, which reaches beyond those 1.5 eV. Unaveraged, it is under 0.002, as in a gap or a very light band, from about +0.63 to +1.68 eV.", "The remaining notes are on the crystal's structure and ground state.", "The crystal's relaxation moved far from the starting structure."]}, "run_times": {"this_property": ["Our DFT code, r²SCAN+rVV10 single point with density of states (12 atoms, 180 k-points, 1,089-point k-mesh for the density of states): 89 s on 16 vCPUs (AMD EPYC)."]}}